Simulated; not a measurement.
{"title": "A matched pair for the selective deposition of Ru: Ru(EtCp)(dmpd), with aniline as the inhibitor, on TiN(100) and on SiO₂", "precursor": "Ru(EtCp)(dmpd) [(2,4-dimethylpentadienyl)(ethylcyclopentadienyl)ruthenium]", "inhibitor": "aniline", "co-reactant": "H₂ [hydrogen]", "series": ["Selective deposition: each precursor, after aniline, on two surfaces. The first is bare TiN(100), and the second is amorphous SiO₂ with 4.1 OH per nm²", "Selective deposition: Ru(EtCp)(dmpd) [(2,4-dimethylpentadienyl)(ethylcyclopentadienyl)ruthenium], after each inhibitor, on two surfaces. The first is bare TiN(100), and the second is amorphous SiO₂ with 4.1 OH per nm²"], "method": "Plane-wave PAW DFT, on periodic slabs. Learned potentials quenched any glass and proposed the poses and paths, and r²SCAN+rVV10 refined the lowest, so it gives the structures, bond lengths and charges. The other functionals' energies are single points on those structures, with hybrids only where the slab has a gap. A lower pose or path may exist, and only a few sorts of first reaction were searched. On a layer those were up to three sorts at what is left of the surface, and one attack on the inhibitor.", "known_errors": "Such calculations failed our test of whether they predict a measured selectivity. A kinetic rule, which we fixed beforehand, turned their energies into a call of growth on one surface, on the other, or with no selectivity. It was right for 22 of 50 published cases (44%), where always saying “no selectivity” is right for 25. Of the 25 selective cases it got 6 and had 3 backwards, and it called 9 of the other 25 selective. Where all the functionals agreed it was right for 19 of 38. On 24 further cases it got 11, as does that same guess. This tests the slabs, the energies and that rule together, and says nothing of any one energy's accuracy. The simpler comparisons of rates that are given here weren't tested themselves, and neither they nor the methods' agreement should be read as a forecast of whether or where a film grows. Each surface is one small, ideal patch, which is taken to stay as it is. A rate is that of the most reactive site that was found, however scarce, so a face with few such sites can seem as reactive as one with many. Steps, grain boundaries, dirt, later reactions, the precursor's decomposition in the gas and the growth of nuclei are left out, so a ratio of first steps' rates isn't a film's selectivity. This method's transition states missed our check against measurements: r²SCAN+rVV10 put 18 of 19, mostly of small molecules on silicon and metals, lower against the gas than experiments do, and was off by 0.38 eV on average (76% of their mean size, or 3.7 decades in a rate at 250 °C), and rev-vdW-DF2 by 0.30 eV (59%). A second check judged r²SCAN+rVV10's mean errors by pass marks that we fixed beforehand. Its measurements are mostly of small molecules, and its desorptions mostly of weakly bound ones, near 200 K. The 55 free-energy barriers to desorption from metals were 22% off, mostly too high, which passes, but is no better than guessing one value for all (rev-vdW-DF2 was 30% off, mostly too low, and misses). Without Au and Ag r²SCAN+rVV10's error is 32%, which would miss. The 31 on bare oxides and graphite were 18% off, which passes (rev-vdW-DF2 was 29% off, and misses). The 20 prefactors of desorption were 1.5 decades off, mostly too high, which only just passes, but is no better than guessing one value for all. The 16 free-energy barriers to a first reaction on metals were 26% off, mostly too low, which misses (rev-vdW-DF2 was 26% off, mostly too low, and misses). The 14 free-energy barriers to a layer's decomposition on metals were 51% off, mostly too high, which misses, and is no better than guessing one value for all (rev-vdW-DF2 was 50% off, and misses). The worst was four times too high, in a perfect layer that left its fragments no free site, and 3 more layers gave no value. The 10 chances that a precursor reacts at a collision were 4.2 decades off, too high in 8, which misses, and is no better than guessing one value for all (rev-vdW-DF2 was 4.0 decades off, too high in 8, and misses). About half of those references are our estimates from the dose that saturates a face, whereas the calculation is for its best site. The 12 chances that H₂ or CH₄ reacts at a collision with a metal were 1.6 decades off, too high in 12, which passes (rev-vdW-DF2 was 1.0 decades off, too high in 10, and passes). The 43 full layers' densities were 27% off, which misses. On metals the outcome was right for 42 of 43 molecules that react on heating, and 18 of 27 that leave whole, which misses. Another 5 of its slowest cases hadn't ended. No rate was checked for a precursor of Mo, Ru or Hf, on a native oxide, or for any precursor on a layer. The SiO₂ slab isn't in its lowest form. The values here count from the slab as it was prepared, unless they say otherwise.", "definitions": "Energies are electronic ones, in eV, with no zero-point term. A binding energy, a top and a reaction energy count from the surface and the molecule apart, and are negative where they lie lower. A reaction's top is its highest saddle, or what stands in for one, and its products may lie higher still. Its barrier is that top above the whole molecule's bound state, as it's given. No barrier was searched between that state and the gas or a path's start, so the desorption barrier is taken as the binding's size. A reaction's values are those of the site where its path was followed, and its product may lie lower at another. A table of the fastest reaction's rates takes each method's own fastest at each temperature. But on a layer each reaction's way in from the gas was followed too, and gives the top where it's the harder step. A layer's loss counts from the intact layer, with any co-reactant apart. It's that of one of the better-held molecules, so a weaker one may go sooner, and the last ones later. A method that has no value for it is given r²SCAN+rVV10's in the fates. Those and the uptakes are a freshly dosed layer's, before any co-reactant. A star marks what is bound to the surface, and ·H a molecule or ligand that has taken up a hydrogen.", "rates": {"about": "Rates are by transition-state theory, from each named method's energies on r²SCAN+rVV10's structures, with a value for each temperature. The spread is the range of the methods' logarithms. rev-vdW-DF2 and optB88-vdW are close kin, so their agreement shows little. Gases are ideal, with their translation, rigid rotation, symmetry number and spin. Calculated vibrations are r²SCAN+rVV10's harmonic ones, of the whole molecule and of the surface's light atoms that it engages. A small imaginary one counts as real, and any under 50 cm⁻¹ is raised to that. Estimated vibrations come from a rule of ours, which turns a gas's rigid motions into soft vibrations and is fitted to calculated ones, so their prefactors are only typical ones. On 919 calculated states, most of them outside that fit, it misses the free energy's thermal part by 12% on average (about 13-fold in a rate at 280 °C), and by far more with bulky ligands, so it's shifted to match a like calculated state where there is one. For a bulky precursor that is bonded or reacting on an insulator's layer, that shift instead comes from fits of ours to how tightly its structure is held, made on about 4,000 calculated states. With each face left out in turn, they miss those states' thermal part by 5% on average (about threefold in a rate at 250 °C). They're less sure in the most crowded states, and at a top that is no saddle. On a conductor's layer the same fits are used, and are less sure, since they were made on insulators. They're corrected there by half of their mean miss on the clean face, for that precursor or else for others. Every site is taken to cover 0.2 nm², to match the calculated one, to ignore its neighbours and to trap each molecule that strikes it while it's empty. Desorption follows from that by detailed balance. “At once” marks a constant over kT/h, about 10¹³ s⁻¹, where this theory fails and no spread is given. A reaction's rate is how fast an unreacted site is converted for good, if that were its only reaction. A product can fall back until its by-product leaves, or until a further step uses it up, which is assumed to take a second. Only the time that a site spends unreacted is counted, so a rate can exceed that step's. A layer's group that leaves as a molecule counts as lost only once it's in the gas. An H atom that splits off an arriving molecule on a metal is assumed not to return. The rate includes the wait for a molecule, so it can't exceed the collisions, and methods that all reach that limit may still differ on the barrier. Tunnelling, other conformers and a weakly bound molecule's free gliding are left out, so the spread isn't the whole error. These are single steps on an ideal face, and not rates of growth.", "celsius": [150, 250, 350], "pressures_Pa": {"precursor": 10, "inhibitor": 100, "co-reactant": 100}}, "surfaces": {"TiN(100)": {"is": "bare TiN(100)", "work_function_eV": {"r²SCAN+rVV10": 2.79}}, "SiO₂": {"is": "amorphous SiO₂ with 4.1 OH per nm²", "note": "This is one patch of 1.5 nm² of one glass, whose sites differ from each other and from other patches'. It has strained small rings, and hollows about 5 Å deep.", "slab's_band_edges_from_the_vacuum_eV": {"r²SCAN+rVV10": {"highest_filled": -8.15, "lowest_empty": -1.93}, "HSE06-D3(BJ)": {"highest_filled": -9.09, "lowest_empty": -1.75}}}}, "precursor_on_the_clean_surfaces": {"TiN(100)": {"cell": "1.16 nm², 104 atoms before the gas, 3×3 k-points and 510 eV", "whole_molecule": {"shortest_distances_Å": {"its H to the face's Ti": 2.2}, "bader_charge_of_the_bound_molecule_e": -0.08, "binding_energy_eV": {"r²SCAN+rVV10": -1.18, "rev-vdW-DF2": -0.95, "optB88-vdW": -1.2, "spread": "0.25 eV (21%)"}, "vibrations": "calculated", "desorption": {"log10_prefactor_per_second_at_250_C": 17.9, "log10_rate_constant_per_second": {"r²SCAN+rVV10": [4.9, 7.4, 9.0], "rev-vdW-DF2": [7.6, 9.6, 10.9], "optB88-vdW": [7.3, 8.9]}}}, "fastest_reaction_by_r²SCAN+rVV10_at_250_C": {"equation": "Ru(EtCp)(dmpd) → Ru(EtCp)* + dmpd*", "doubts": ["Some of these results are doubtful; see the notes after them."], "sort": "scission of its Ru–dmpd bond", "lengths_at_its_top_Å": {"Ru–C, parting": 4.51}, "bader_charge_of_the_gas's_atoms_at_its_end_e": -1.0, "reaction_energy_eV": {"r²SCAN+rVV10": -1.68, "rev-vdW-DF2": -1.23, "optB88-vdW": -1.62, "spread": "0.45 eV (27%)"}, "vibrations": "calculated", "log10_prefactor_per_second_at_250_C": 12.5, "notes_on_the_results": {"doubts": ["One of its bonds parts where no saddle was located, so its saddle is that of another stage.", "On its path the molecule comes near its periodic image, so the values include that contact.", "Its reaction energy is that of a lower form of the product, to which no way was calculated."]}}, "other_reactions": [{"equation": "Ru(EtCp)(dmpd) → C₁₄H₁₉Ru* + H*, by C–H scission, with the H going to the face's N", "r²SCAN+rVV10": {"reaction_energy_eV": -0.44}, "notes_on_the_results": {"doubts": ["At 250 °C its product mostly falls back."]}}, {"equation": "Ru(EtCp)(dmpd) → Ru(dmpd)* + EtCp*", "doubts": ["Some of these results are doubtful; see the notes after them."], "r²SCAN+rVV10": {"reaction_energy_eV": -2.13}, "notes_on_the_results": {"doubts": ["Another proposed path, which might be lower, came to nothing in DFT.", "On its path the molecule comes near its periodic image, so the values include that contact.", "Its reaction energy is that of a lower form of the product, to which no way was calculated."]}}, {"equation": "Ru(EtCp)(dmpd) → C₁₄H₁₉Ru* + H*, by C–H scission, on the face's metal atoms", "r²SCAN+rVV10": {"reaction_energy_eV": -0.71}}]}}, "inhibitor_on_the_clean_surfaces": {"TiN(100)": {"cell": "1.16 nm², 104 atoms before the gas, 3×3 k-points and 510 eV", "whole_molecule": {"shortest_distances_Å": {"its N to the face's Ti": 2.37}, "bader_charge_of_the_bound_molecule_e": -0.05, "binding_energy_eV": {"r²SCAN+rVV10": -1.35, "rev-vdW-DF2": -1.16, "optB88-vdW": -1.31, "spread": "0.19 eV (14%)"}, "vibrations": "calculated", "desorption": {"log10_prefactor_per_second_at_250_C": 17.6, "log10_rate_constant_per_second": {"r²SCAN+rVV10": [2.8, 5.7, 7.6], "rev-vdW-DF2": [5.0, 7.5, 9.1], "optB88-vdW": [3.2, 6.0, 7.9], "spread": [2.2, 1.8, 1.5]}}}, "fastest_reaction_by_r²SCAN+rVV10_at_250_C": {"equation": "aniline → NHPh* + H*, by N–H scission, with the H going to the face's N", "doubts": ["Some of these results are doubtful; see the notes after them."], "sort": "scission of its N–H bond at the face's N", "lengths_at_its_top_Å": {"N–H, parting": 1.37, "H–N, forming": 1.25}, "bader_charge_of_the_gas's_atoms_at_its_end_e": -0.31, "reaction_energy_eV": {"r²SCAN+rVV10": -0.71, "rev-vdW-DF2": -0.42, "optB88-vdW": -0.57, "spread": "0.29 eV (41%)"}, "vibrations": "calculated and estimated", "log10_prefactor_per_second_at_250_C": 12.7, "notes_on_the_results": {"doubts": ["By r²SCAN+rVV10 at 250 °C its H could return within a second, so its rate holds only if that H is carried off."]}}, "other_reactions": [{"equation": "aniline → C₆H₆N* + H*, by C–H scission, on the face's metal atoms", "doubts": ["Some of these results are doubtful; see the notes after them."], "r²SCAN+rVV10": {"reaction_energy_eV": -0.55}, "notes_on_the_results": {"doubts": ["Its reaction energy is that of a lower form of the product, to which no way was calculated."]}}, {"equation": "aniline → C₆H₆N* + H*, by C–H scission, with the H going to the face's N", "r²SCAN+rVV10": {"reaction_energy_eV": -0.03}, "notes_on_the_results": {"doubts": ["At 250 °C its product mostly falls back."]}}]}, "SiO₂": {"whole_molecule": {"shortest_distances_Å": {"its N to the face's H": 1.73}, "bader_charge_of_the_bound_molecule_e": 0.11, "binding_energy_eV": {"r²SCAN+rVV10": -1.13, "rev-vdW-DF2": -1.03, "optB88-vdW": -1.3, "HSE06-D3(BJ)": -1.16, "ωB97M-V": -1.17, "spread": "0.27 eV (24%)"}, "vibrations": "calculated", "desorption": {"log10_prefactor_per_second_at_250_C": 17.4, "log10_rate_constant_per_second": {"r²SCAN+rVV10": [7.5, 9.0], "rev-vdW-DF2": [6.3, 8.5, 9.9], "optB88-vdW": [5.8, 7.7], "HSE06-D3(BJ)": [7.2, 8.8], "ωB97M-V": [7.1, 8.7]}}}, "fastest_reaction_by_r²SCAN+rVV10_at_250_C": {"equation": "OH* + aniline → NHPh* + H₂O", "doubts": ["Some of these results are doubtful; see the notes after them."], "sort": "condensation of its N–H with the face's O–H group", "lengths_at_its_top_Å": {"N–H, parting": 1.34, "O–H, parting": 1.34, "Si–N, forming": 1.85, "H–O, forming": 1.18}, "desorption_barrier_of_the_by_product_eV": {"r²SCAN+rVV10": 0.5, "rev-vdW-DF2": 0.38, "optB88-vdW": 0.46, "HSE06-D3(BJ)": 0.39, "ωB97M-V": 0.47, "spread": "0.12 eV (24%)"}, "vibrations": "calculated", "log10_prefactor_per_second_at_250_C": 11.8, "notes_on_the_results": {"doubts": ["An approximate top stands in for its transition state, so its rate is rough.", "Its top is a saddle that a separate search of ours found, and wasn't converged again here."]}}, "other_reactions": [{"equation": "aniline → NHPh* + H*, by N–H scission, opening one of the face's Si–O bonds", "r²SCAN+rVV10": {"reaction_energy_eV": -0.46}, "notes_on_the_results": {"doubts": ["At 250 °C its product mostly falls back."]}}]}}, "inhibitor_layers": {"TiN(100)": {"form": "a layer of C₆H₆N from aniline, held by N–Ti bonds (aniline → C₆H₆N* + ½ H₂)", "doubts": ["Some of these results are doubtful; see the notes after them."], "molecules_in_the_cell": 8, "height_Å": 6.5, "bonds_to_the_face": {"N–Ti": {"for_each_molecule": 1.0, "mean_Å": 1.97}}, "share_of_the_face_hidden_from_above": 0.92, "widest_opening_from_above_Å": 0.9, "widest_opening_with_one_missing_Å": 2.0, "energy_of_adding_the_first_eV": {"r²SCAN+rVV10": -1.27, "rev-vdW-DF2": -0.99, "optB88-vdW": -1.19, "spread": "0.28 eV (22%)"}, "loss_by_H₂": {"equation": "C₆H₆N* + H₂ → aniline + H*", "note": "In r²SCAN+rVV10 its top is crossed far faster than this, and the rate is set by the escape of what leaves.", "reaction_energy_with_the_by_product_adsorbed_eV": {"r²SCAN+rVV10": -0.02, "rev-vdW-DF2": 0.06, "optB88-vdW": 0.09, "spread": "0.11 eV"}, "reaction_energy_with_the_by_product_in_the_gas_eV": {"r²SCAN+rVV10": 1.66, "rev-vdW-DF2": 1.6, "optB88-vdW": 1.86, "spread": "0.26 eV (16%)"}, "vibrations": "calculated", "log10_rate_per_molecule_per_second": {"r²SCAN+rVV10": [-11.3, -7.4, -4.8], "rev-vdW-DF2": [-10.7, -6.9], "optB88-vdW": [-13.8, -9.4, -6.5]}}, "notes_on_the_results": {"doubts": ["The program warned of the cell with 4 molecules (density in vacuum).", "The program warned of the cell with 5 molecules (density in vacuum).", "The program warned of the cell with 6 molecules (density in vacuum).", "The program warned of the cell with 7 molecules (density in vacuum).", "The program warned of the cell with 8 molecules (density in vacuum).", "The program warned of the cell with 9 molecules (density in vacuum).", "The program warned of the layer with a hole (density in vacuum)."]}}, "SiO₂": {"form": "a layer of C₆H₆N from aniline, held by N–Si bonds, in place of some of the face's OH (aniline + OH* → C₆H₆N* + H₂O)", "molecules_in_the_cell": 5, "molecules_per_nm2": 3.4, "bonds_to_the_face": {"N–Si": {"mean_Å": 1.7}}, "hydrogen_bonds": {"the face's O–H to its N": {"for_each_molecule": 0.2, "mean_Å": 1.78}, "its N–H to the face's O": {"for_each_molecule": 0.2, "mean_Å": 2.17}}, "share_of_the_face_hidden_from_above": 0.81, "widest_opening_from_above_Å": 3.2, "widest_opening_with_one_missing_Å": 4.3, "energy_of_adding_the_first_eV": {"r²SCAN+rVV10": 0.11, "rev-vdW-DF2": 0.12, "optB88-vdW": -0.07, "HSE06-D3(BJ)": -0.05, "ωB97M-V": 0.0, "spread": "0.19 eV (173%)"}, "notes_on_the_results": {"doubts": ["By r²SCAN+rVV10 this form wouldn't be taken up in 100 s at 100 Pa and then stay for a second, between 100 and 300 °C, so the layer may not form.", "At 200 °C, with the inhibitor at 100 Pa and what it gives off at 0.1 Pa, this layer's free energy is about 0.4 eV a cell above that of a layer of 1 molecule, by r²SCAN+rVV10 and a lone molecule's thermal terms. So it would fill only with more of the inhibitor, or less of that gas."]}}}, "precursor_on_a_full_layer": {"TiN(100)": {"cell": "1.78 nm², with 264 atoms in the slab and its layer, 2×2 k-points and a cutoff of 510 eV", "not_searched": ["The clean face's reaction Ru(EtCp)(dmpd) → C₁₄H₁₉Ru* + H*, by C–H scission, on the face's metal atoms wasn't searched here.", "The clean face's reaction Ru(EtCp)(dmpd) → C₁₄H₁₉Ru* + H*, by C–H scission, with the H going to the face's N wasn't searched here."], "whole_molecule": {"shortest_distances_Å": {"its Ru to an inhibitor's H": 2.91}, "bader_charge_of_the_bound_molecule_e": 0.01, "binding_energy_eV": {"r²SCAN+rVV10": -0.55, "rev-vdW-DF2": -0.48, "optB88-vdW": -0.7, "spread": "0.22 eV (40%)"}, "vibrations": "estimated", "desorption": {"log10_rate_constant_per_second": {"r²SCAN+rVV10": ["at once", "at once", "at once"], "rev-vdW-DF2": ["at once", "at once", "at once"], "optB88-vdW": [11.9, "at once", "at once"]}}}}, "SiO₂": "It wasn't calculated, since this layer isn't shown to stay at any of these temperatures, by any of the methods."}, "precursor_on_a_layer_with_one_molecule_missing": {"TiN(100)": {"cell": "1.78 nm², with 251 atoms in the slab and its layer, 2×2 k-points and a cutoff of 510 eV", "not_searched": ["The clean face's reaction Ru(EtCp)(dmpd) → C₁₄H₁₉Ru* + H*, by C–H scission, on the face's metal atoms wasn't searched here.", "The clean face's reaction Ru(EtCp)(dmpd) → C₁₄H₁₉Ru* + H*, by C–H scission, with the H going to the face's N wasn't searched here.", "The products of scission of its Ru–EtCp bond didn't keep their bonds as DFT relaxed them."], "whole_molecule": {"shortest_distances_Å": {"its Ru to an inhibitor's H": 3.07}, "height_of_its_Ru_above_the_undisturbed_layer's_highest_heavy_atom_Å": 2.3, "bader_charge_of_the_bound_molecule_e": 0.0, "binding_energy_eV": {"r²SCAN+rVV10": -0.76, "rev-vdW-DF2": -0.66, "optB88-vdW": -0.95, "spread": "0.29 eV (38%)"}, "vibrations": "estimated", "desorption": {"log10_prefactor_per_second_at_250_C": 18.9, "log10_rate_constant_per_second": {"r²SCAN+rVV10": [11.2, 12.7, "at once"], "rev-vdW-DF2": [12.3, "at once", "at once"], "optB88-vdW": [8.9, 10.8, 12.1], "spread": [3.4, null, null]}}}}, "SiO₂": "It wasn't calculated, since this layer isn't shown to stay at any of these temperatures, by any of the methods."}, "comparison": {"about": "These are calculated steps on ideal slabs, and no forecast of whether or where a film grows, even where the methods agree. A rule that we built on such steps called 22 of 50 published cases of selective deposition rightly (44%), where always saying “no selectivity” gets 25. What follows comes from the same states as the rates above. The precursor's uptake is how often an empty site gains it for at least a second. Where the bound molecule stays that long, every collision is assumed to count, less any that a calculated saddle before that state turns back. Otherwise it's the collisions times the chance of its likeliest reaction that leaves its central atom there. It has a range where a product can fall back or carry that atom off, or where the whole molecule, if it ignored its neighbours, would fill most sites but leaves within a second, as the further step that uses that state up takes a second or no time. Where r²SCAN+rVV10 has a by-product leave within that second, its calculated exit is the further step, and gives no range. By our own criterion the inhibitor stays where a lone molecule takes the layer's form within 100 s at 100 Pa, and then can't return to the gas within a second. A form that loses an H to a metal, or an acidic one to a bare metallic nitride's N or a metal's adsorbed O (whose hop to the metal is assumed), stays instead unless it's over 0.2 eV uphill in free energy, with that H adsorbed or gone as H₂ at 0.1 Pa, and always where we lack the H's energy. The layer is then taken to be complete, unless heat removes one of its molecules, or takes one over the top of a scission on a metal (other than a β hydrogen's), within a second, which may only thin it, and the precursor then has no rate. Nor has it where a form that wouldn't last crosses such a top, or loses one of two fragments other than H, sooner than it returns to the gas. Otherwise, where no form stays the surface is taken to be clean, though a few molecules may still break there, and where only another form does, whose layer wasn't calculated, the precursor has no rate. A layer is full by our own cut-off on what a further molecule gains, and a missing molecule's site is as it was before the inhibitor came. Further bonds, cross-links and reactions of a molecule's leftover ligands are left out, and only a few sorts of loss were searched. A form that has given off a by-product is assumed not to return, though on a hydroxylated oxide it might, by taking a neighbouring OH's proton.", "the_inhibitor's_fate": {"TiN(100)": {"note": "These leave out its decomposition, which has no calculated rate.", "r²SCAN+rVV10": ["stays unless it decomposes", "stays unless it decomposes", "stays unless it decomposes"], "rev-vdW-DF2": ["stays unless it decomposes", "stays unless it decomposes", "stays unless it decomposes"], "optB88-vdW": ["stays unless it decomposes", "stays unless it decomposes", "stays unless it decomposes"]}, "SiO₂": {"r²SCAN+rVV10": ["reacts too slowly to stay", "reacts too slowly to stay", "reacts too slowly to stay"], "rev-vdW-DF2": ["reacts too slowly to stay", "reacts too slowly to stay", "reacts too slowly to stay"], "optB88-vdW": ["reacts too slowly to stay", "reacts too slowly to stay", "reacts too slowly to stay"], "HSE06-D3(BJ)": ["reacts too slowly to stay", "reacts too slowly to stay", "reacts too slowly to stay"], "ωB97M-V": ["reacts too slowly to stay", "reacts too slowly to stay", "reacts too slowly to stay"]}}, "log10_of_the_precursor's_uptake_on_TiN(100)_over_that_on_SiO₂": {"without the inhibitor": {"r²SCAN+rVV10": ["-6.9 to 3.4", "0.4 to 2.6", "-0.7 to 1.1"], "rev-vdW-DF2": ["-10.3 to 2.4", "-1.4 to 1.2", "-2.4 to 0.0"], "optB88-vdW": ["-5.8 to -1.6", -1.4, -2.4], "spread": [5.0, 4.0]}}, "at_250_C": {"the inhibitor": "By r²SCAN+rVV10, on TiN(100) the inhibitor stays unless it decomposes, and on SiO₂ it reacts too slowly to stay. On TiN(100) the layer's form lasts only if the H that it loses is carried off. On TiN(100) no rate is given for the layer's loss by heat. On SiO₂ the inhibitor would react in about 10^4.9 s, so a longer dose or a slightly lower barrier would leave some of it. On SiO₂ the inhibitor's own barrier is rough, as its top is no saddle.", "without the inhibitor": "By r²SCAN+rVV10, on TiN(100) the precursor is taken up by reacting (Ru(EtCp)(dmpd) → Ru(EtCp)* + dmpd*), at about 10^-3 s⁻¹, or at about 10^0 s⁻¹ if the product of another path (Ru(EtCp)(dmpd) → C₁₄H₁₉Ru* + H*, by C–H scission, with the H going to the face's N), which can fall back, is used up at once. On TiN(100) part of that reaction's way has no calculated top, so the rate may be too high. On SiO₂ the precursor is taken up by reacting (O–H* + Ru(EtCp)(dmpd) → O–Ru(EtCp)* + Hdmpd), at very roughly 10^-3 s⁻¹. On SiO₂ the top is approximate, so the rate is rough. Its calculated uptake is left undecided between the two by r²SCAN+rVV10 and rev-vdW-DF2, but at least tenfold faster on SiO₂ by optB88-vdW."}}, "run_times": {"about": "Measured hours of all the calculations that this pair draws on, most of which other records share. A card is a GPU.", "programs": ["dft", "dft", "PET-MAD-S 1.6.0", "dft-python", "simple-dftd3 1.7"], "r²SCAN+rVV10": {"core_hours": 1875.05, "card_hours": 1.24}, "rev-vdW-DF2": {"core_hours": 210.2}, "optB88-vdW": {"core_hours": 206.35}, "HSE06-D3(BJ)": {"core_hours": 11.04, "card_hours": 0.19}, "ωB97M-V": {"core_hours": 7.62, "card_hours": 0.47}, "searches, and other runs": {"core_hours": 888.04, "card_hours": 0.28}}}